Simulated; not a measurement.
{"formula": "Fe7Ga", "space_group": "I4/mmm", "property": "optical response and colour of a metal", "method": {"name": "r²SCAN", "program": "dft", "known_error": "In our tests on 21 metals, its reflectance near 633 nm missed the measured one by 4 percentage points in the median, but by 19 to 28 in copper, TiN and AuAl₂, and in an earlier test by 38 in VN."}, "notes": ["The spectrum is that of independent particles, without local fields or spin–orbit coupling. The free electrons' damping isn't calculated, but taken as 0.1 eV. The transitions between bands are smeared by 0.1 eV, and their lifetimes, which would smooth peaks and dips, are left out.", "A reflectance is a flat surface's at normal incidence, and the colour is that of its mirror reflection in daylight. They and ε are means over polarisations. The film is free-standing and has that mean ε, and the sunlight is AM1.5G. The sphere is far smaller than the wavelength, and a value for a range is a mean over photon energy. The dip is the lowest clear local minimum from 390 to 750 nm, and its place is only rough.", "These are the figures of the magnetic order that is given, and can change much with that order. The plasma energy and colour can be far off if the moments are false.", "The lowest plasmon is taken as the first energy at which ε₁ rises through zero with an ε₂ under 2, or under 5 if that zero is sharp. The strongest peak of energy loss can lie far higher. Over 8 eV ε₁ often grazes zero, so the plasmon can be many eV wide, and another zero could have counted. Its energy hasn't been tested against measurement.", "The remaining notes are on the crystal's structure and ground state.", "r²SCAN puts the magnetic metals Cr, Fe and Co too low in energy beside many of their compounds, so one that has been made can seem unstable, most of all where that element is among its competing phases.", "r²SCAN can give a metal moments that are too large, or that the real one lacks, and can choose the wrong order."], "values": {"unscreened_plasma_energy_of_free_electrons_eV": 4.76, "least_unscreened_plasma_energy_over_polarisations_eV": 4.52, "polarisation_of_plasmon_and_onset": "none, as they are those of the mean ε", "lowest_plasmon_eV": 16.32, "interband_onset_eV": null, "reflectance_percent": {"450 nm": 50, "550 nm": 51, "633 nm": 53, "650 nm": 54}, "permittivity_at_633_nm": {"ε1": -2.3, "ε2": 16}, "dip_in_reflectance": {"wavelength_nm": 480, "reflectance_percent": 50}, "interband_ε2": {"0.5 eV": 85, "0.75 eV": 61, "1 eV": 46, "1.25 eV": 27, "1.5 eV": 20, "2 eV": 15, "3 eV": 16, "5 eV": 5.8}, "plasmonic_quality_−ε1/ε2_at_633_nm": 0.15, "colour_CIELAB": {"L*": 77, "a*": 0, "b*": 1, "C*": 1}, "sunlight_absorbed_by_an_opaque_piece_percent": 37, "daylight_through_a_10_nm_film_percent": 27, "width_of_hyperbolic_range_eV": 0.0, "absorption_of_a_small_sphere_in_water_um2_per_um3": {"400 to 700 nm": 16, "700 to 1350 nm": 5.1}, "mean_interband_ε2_from_800_to_2500_nm": 44}, "structure": {"cell": {"a": 4.062, "c": 11.517}, "sites": [["Fe", "2a", 0, 0, 0], ["Fe", "4e", 0, 0, 0.2511], ["Fe", "8g", 0, 0.5, 0.1282], ["Ga", "2b", 0, 0, 0.5]], "relaxed_in": "r²SCAN", "starting_structure": "a calculated one from the Alexandria database"}, "ground_state": {"method": "r²SCAN", "program": "dft", "energy_above_hull_meV_per_atom": 3, "magnetic_order": "ferromagnetic"}, "notes_on_the_results": {"notes": ["The free electrons' plasma energy is 4.76 eV (4.9 across c and 4.5 along c). The mean ε₁ first rises through zero at 2.53 eV, but with an ε₂ of 16 that is too damped to count as a plasmon. The lowest zero that is sharp, or has little loss, is the plasmon at 16.32 eV.", "Up to 8 eV, the mean ε₂ of the transitions between bands has a local peak of 5.9 at 7.3 eV. It is already over 1 at 0.3 eV, the lowest energy that is looked at, so no onset is given. A clear window, in which it stays under 1 just above the plasmon, is looked for only where the plasmon lies under 5 eV.", "The absorption of a small sphere of it in water has no strong, clear peak between 0.5 and 5 eV, but rises to 91 μm² per μm³ by 5 eV. The sphere's plasmon needs ε₁ near −3.5 and a small ε₂.", "From 2.49 eV to 2.88 eV, ε₁ is negative for one polarisation and positive for another, and that is the widest of several such stretches. But to count as hyperbolic it has to be larger in size than ε₂ in both, and no such range is 0.05 eV wide. Within that stretch it comes nearest at 2.64 eV, where ε is 0.99 + 16i across c and −1.2 + 16i along c."]}, "run_times": {"this_property": ["r²SCAN single point with independent-particle optics (8 atoms, 864 k-points, 67 empty bands, spin-polarised): 31 min on 4 vCPUs (AMD EPYC)."]}}